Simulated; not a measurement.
{"formula": "PtSiS", "space_group": "Pca2_1", "property": "spin–orbit splittings at the band edges", "method": {"name": "r²SCAN with spin–orbit coupling", "program": "dft", "known_error": "In our tests on 11 semiconductors with no atom heavier than tellurium, r²SCAN's split-off energies were typically 5% under the measured ones (in Carrier and Wei, arXiv:cond-mat/0403409), while its gaps are usually too narrow, and its spin splittings have had only one test against measurement (Sakano et al., arXiv:1205.3005)."}, "notes": ["The bands, and so the gap, were made self-consistent with spin–orbit coupling, with no atom moved.", "Coordinates of k are in the reciprocal axes of the conventional cell.", "The remaining notes are on the crystal's structure and ground state.", "The gap in r²SCAN is typically 20 to 30% too narrow, by our tests."], "values": {"r²SCAN_gap_without_the_coupling_eV": 1.45, "r²SCAN_gap_with_the_coupling_eV": 1.43, "valence_top_at": "near k = (0.42, 0.41, 0)", "conduction_bottom_at": "near k = (0.38, 0.5, 0.36)", "valence_spin_splitting_meV": 42, "conduction_spin_splitting_meV": 80}, "structure": {"cell": {"a": 5.799, "b": 5.886, "c": 5.746}, "sites": [["Pt", "4a", 0.0119, 0.2383, 0], ["Si", "4a", 0.1074, 0.1322, 0.3893], ["S", "4a", 0.1112, 0.6408, 0.1032]], "relaxed_in": "r²SCAN", "starting_structure": "a calculated one from the Alexandria database"}, "ground_state": {"method": "r²SCAN", "program": "dft", "energy_above_hull_meV_per_atom": 0, "magnetic_order": "none"}, "notes_on_the_results": {"notes": ["Without the coupling, neither edge is a threefold level that lies clear of the other bands, so no split-off energy is given.", "Spins at the valence edge: the band's two branches lie 42 meV apart. The edge lies 0.135 Å⁻¹ from the zone-boundary point k = (0.5, 0.5, 0), where time reversal makes them meet, and 80 meV higher than the band there. That is more than the splitting, so the edge has been moved by something else, and no linear coefficient describes it.", "Spins at the conduction edge: the band's two branches lie 80 meV apart. The edge lies 0.197 Å⁻¹ from the zone-boundary point k = (0.5, 0.5, 0.5), where time reversal makes them meet, and 554 meV lower than the band there. That is more than the splitting, so the edge has been moved by something else, and no linear coefficient describes it."]}, "run_times": {"this_property": ["r²SCAN+SOC single point with band energies (12 atoms, 54 k-points, with a search for the band edges over many further k-points): 2.0 min on 16 vCPUs (Intel Xeon)."]}}